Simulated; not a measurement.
{"formula": "RaRh4O8", "space_group": "R-3m", "property": "electric field gradients and quadrupole couplings", "method": {"name": "r²SCAN", "program": "dft", "known_error": "In our tests on 74 crystals, 83 quadrupole couplings of various elements lay typically 10% from the measured ones, and within 25% four times in five, though small ones can be far off."}, "notes": ["The gradients are for atoms at rest. Vzz is the tensor's principal value of largest size. A coupling is the size of eQVzz/h, for the isotope's tabulated quadrupole moment Q (Stone, IAEA, INDC(NDS)-0833, 2021). A site's number counts its element's sites in the structure's order.", "We haven't compared a gradient at Ra with measurement, so the known error doesn't cover it.", "The values leave out spin–orbit coupling.", "The remaining notes are on the crystal's structure and ground state.", "Nearly all the compounds of Ra from which the hull is built are copies of like elements' compounds, so a missing competing phase is likelier than usual."], "caution": "Some of these results are doubtful; see the notes after them.", "values": {"sites": {"Ra": {"Vzz_1e21_V_per_m2": -40.6, "asymmetry": 0.0}, "Rh1": {"Vzz_1e21_V_per_m2": 9.45, "asymmetry": 0.0}, "Rh2": {"Vzz_1e21_V_per_m2": 6.96, "asymmetry": 0.58}, "O1": {"Vzz_1e21_V_per_m2": -2.2, "asymmetry": 0.0, "Vzz_axis": "along c", "isotope": "17O", "quadrupole_coupling_size_MHz": 1.36, "highest_NQR_line_MHz": 0.409}, "O2": {"Vzz_1e21_V_per_m2": -3.15, "asymmetry": 0.15, "Vzz_axis": "at 53° to its shortest bond (to Rh)", "isotope": "17O", "quadrupole_coupling_size_MHz": 1.95, "highest_NQR_line_MHz": 0.583}}}, "structure": {"cell": {"a": 6.135, "c": 18.862}, "sites": [["Ra", "3a", 0, 0, 0], ["Rh", "3b", 0, 0, 0.5], ["Rh", "9d", 0.5, 0, 0.5], ["O", "6c", 0, 0, 0.2155], ["O", "18h", 0.1658, 0.8342, 0.5524]], "relaxed_in": "r²SCAN", "starting_structure": "a guess, made by putting other elements into another crystal's structure, with its cell estimated from like compounds, by learned potentials and a fit to DFT's volumes"}, "ground_state": {"method": "r²SCAN", "program": "dft", "energy_above_hull_meV_per_atom": 57, "magnetic_order": "none"}, "notes_on_the_results": {"notes": ["By Löwdin's projections, O1's p orbital along the axis of Vzz holds 1.65 electrons, and the two across it 1.59 each on average; O2's p orbital along the axis of Vzz holds 1.67 electrons, and the two across it 1.60 each on average. These counts move charge from anions to cations, so they compare only between sites with like neighbours, and to about 0.03 electron. In our tests an imbalance of under 0.2 electron followed the gradient poorly.", "At Ra, Rh1 and Rh2, a coarser mesh of k-points may change the gradient by up to a quarter, or by 0.04 × 10²¹ V/m² where it is small."]}, "run_times": {"this_property": ["r²SCAN single point with electric field gradients (13 atoms, 1,024 k-points): 17 s on 16 vCPUs (Intel Xeon).", "r²SCAN single point with electric field gradients (13 atoms, 448 k-points): 36 s on 4 vCPUs (Intel Xeon).", "r²SCAN single point (13 atoms, 8×8×8 k-mesh): 49 s on 4 vCPUs (Intel Xeon).", "Together these used 10 vCPU-minutes."]}}